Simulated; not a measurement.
{"formula": "RbK2US4", "space_group": "P2/m", "property": "magnetic ground state among collinear orders", "method": {"name": "r²SCAN+rVV10", "program": "dft", "known_error": "On compounds of Ce, Yb and the actinides in our tests, it told rightly whether a magnet has a net moment or is an antiferromagnet in 29 of 41, and gave moments to 30 of 43 that have no magnetic order. Its competing phases and elements may have used any of our builds. Put on one zero, their energies agreed within 0.13 meV per atom in nine of ten, but about one magnetic run in fifty ended in another state."}, "notes": ["The moments are spins alone, and a site's is that within a sphere whose radius is about 0.4 of its atom's shortest bond.", "A label such as S2 counts that element's sites, in the structure's order.", "The values with spin–orbit coupling rest on a further run, with no atom moved and the spins started along c. All the others leave it out. A small change in an actinide's spin doesn't show that the coupling matters little.", "A partly filled 5f shell has several states in r²SCAN, and a calculation can end in one that is up to 0.1 eV per atom above the lowest, with another gap and another ranking of the magnetic orders.", "The moments on uranium are the spins alone, without the orbital moment, which opposes the spin and is usually as large or larger. The real moments on uranium, and their order, may be quite different, or they may vanish.", "r²SCAN puts the filled 5f levels of uranium too high and the empty ones too low, so the real gap may be much wider than r²SCAN's.", "With spin–orbit coupling a gap in r²SCAN+rVV10 is usually too narrow, so it needn't be nearer the real one than the gap without."], "caution": "Some of these results are doubtful; see the notes after them.", "values": {"magnetic_order": "antiferromagnetic", "kind_of_order_is_decided_in_this_method": true, "net_moment_μB_per_formula_unit": 0.0, "site_moments_μB": {"U": [1.18, -1.18], "S2": [0.07, -0.07]}, "with_spin_orbit": {"sizes_of_spin_moments_μB": {"U": 1.06}}, "without_it_on_the_same_k_points": {"sizes_of_spin_moments_μB": {"U": 1.18}}, "list_of_orders": [{"order": "the ground state's order (spins opposed in all of the U–U pairs at 4.19 Å, none at 7.56 Å and none at 7.84 Å)", "energy_meV_per_magnetic_atom": -3.4}, {"order": "spins opposed in all of the U–U pairs at 4.19 Å, none at 7.56 Å and all at 7.84 Å", "energy_meV_per_magnetic_atom": -3.1}, {"order": "spins opposed in all of the U–U pairs at 4.19 Å, all at 7.56 Å and none at 7.84 Å", "energy_meV_per_magnetic_atom": -3.0}, {"order": "spins opposed in all of the U–U pairs at 4.19 Å, all at 7.56 Å and all at 7.84 Å", "energy_meV_per_magnetic_atom": -2.7}, {"order": "parallel spins", "energy_meV_per_magnetic_atom": 0}]}, "structure": {"cell": {"a": 7.565, "b": 4.191, "c": 7.844, "beta": 110.06}, "sites": [["Rb", "1a", 0, 0, 0], ["K", "1e", 0.5, 0.5, 0], ["K", "1g", 0.5, 0, 0.5], ["U", "1f", 0, 0.5, 0.5], ["S", "2m", 0.2055, 0, 0.6994], ["S", "2n", 0.2056, 0.5, 0.3074]], "relaxed_in": "r²SCAN+rVV10", "starting_structure": "a calculated one from the Alexandria database"}, "ground_state": {"method": "r²SCAN+rVV10", "program": "dft", "energy_above_hull_meV_per_atom": 52}, "notes_on_the_results": {"notes": ["By their coarse meshes of k-points, the list's energies can be several meV off.", "Spins are opposed in all of the U–U pairs at 4.19 Å. The spins form alternating (010) layers, 4.2 Å apart.", "This is the lowest state found from nine collinear starts. The list's distances and energies, per U, are from rougher runs with fewer k-points, on the structure relaxed from parallel spins. With the full k-points, and relaxed only where that promised a gain, this state lies 3.4 meV per U below parallel spins. Relaxing this order promised next to no gain, so its structure is the one to which the parallel start relaxed. The list leaves out further states, from −0.3 up."]}}